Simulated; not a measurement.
{"formula": "Mo5Si3", "space_group": "I4/mcm", "property": "relaxed structure and ground state", "method": {"name": "vdW-DF2", "program": "VASP 6.6.1", "in_general": "The crystal is relaxed with density functional theory in VASP, a plane-wave PAW code, using vdW-DF2, a nonlocal van der Waals functional, with spin. DFT starts from a learned potential's guess (PET-MAD or PET-OMat) where that lies near the starting structure, and from the starting structure too where the guess goes far. A few collinear magnetic orders are tried wherever a moment survives, and the relaxation keeps the starting symmetry unless such an order lowers it. All this is at 0 K, for perfectly ordered crystals, without zero-point energy, spin–orbit coupling or a Hubbard U. VASP gives the energies, forces and stresses, and our own optimiser moves the atoms and the cell, with the stress corrected for the finite cutoff."}, "values": {"volume_Å3_per_atom": 15.25, "density_g_per_cm3": 7.68, "formation_energy_eV_per_atom": -0.135, "band_gap_eV": 0.0, "magnetic_order": "none"}, "structure": {"cell": {"a": 9.852, "c": 5.028}, "sites": [["Mo", "4b", 0, 0.5, 0.25], ["Mo", "16k", 0.0771, 0.2242, 0], ["Si", "4a", 0, 0, 0.25], ["Si", "8h", 0.1667, 0.6667, 0]], "relaxed_in": "vdW-DF2", "starting_structure": "a measured one from the Crystallography Open Database", "before_relaxation": {"space_group": "I4/mcm", "cell": {"a": 9.62, "c": 4.9}, "sites": [["Mo", "4b", 0, 0.5, 0.25], ["Mo", "16k", 0.074, 0.223, 0], ["Si", "4a", 0, 0, 0.25], ["Si", "8h", 0.17, 0.67, 0]]}}, "measured": ["Measured at an unlisted temperature: a = 9.620 Å and c = 4.900 Å (Acta Chemica Scandinavica 9, 1107, 1955; COD 1537674). The relaxed volume is 7.6% larger. In the measured cell, the relaxed fractional coordinates put every atom within 0.05 Å of its measured place."], "notes_on_the_results": {"notes": ["Relaxed Mo₅Si₃: space group I4/mcm, 16 atoms in the primitive cell, 15.25 Å³ per atom, 7.68 g/cm³", "Neighbours: Mo1 has 10 Mo (2 at 2.51 and 8 at 3.09 Å) and 4 Si at 2.64 Å. Mo2 has 6 Si at 2.59 to 2.87 Å and 9 Mo at 2.77 to 3.30 Å. Si1 has 2 Si at 2.51 Å and 8 Mo at 2.65 Å. Si2 has 10 Mo at 2.59 to 2.87 Å.", "Formation energy: −0.135 eV per atom, from bcc Mo (space group Im-3m) and Si (space group Fd-3m).", "Magnetism: no moments. No lower state came from starting with parallel spins.", "Band gap (vdW-DF2): none, so it is a metal. The density of states at the Fermi level, averaged over about 0.1 eV, is 0.60 per eV per atom."]}, "run_times": {"this_calculation": ["The learned potential PET-MAD, first guess at the structure, which DFT may not use (16 atoms): 11 s on 4 vCPUs (AMD EPYC).", "VASP, vdW-DF2 single point, 4 runs (16 atoms): from 56 s (24 k-points, spin-polarised, light settings) to 2.4 min (180 k-points) on 32 vCPUs (Intel Xeon), summing to 6.8 min.", "The learned potential PET-OMat, finite-difference Hessian to precondition DFT's relaxation (16 atoms): 9 s on 4 vCPUs (AMD EPYC).", "VASP, vdW-DF2 relaxation (16 atoms, 81 k-points, 4 steps): 4.1 min on 32 vCPUs (Intel Xeon).", "VASP, vdW-DF2 single point with band energies (16 atoms, 180 k-points, bands at 82 k-points): 5.5 min on 32 vCPUs (Intel Xeon).", "Together these used 8.8 vCPU-hours."]}}